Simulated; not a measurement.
{"formula": "PbSeO3", "space_group": "P2_1/m", "property": "effective masses", "method": {"name": "r²SCAN without spin–orbit coupling or phonons, as the bare bands' conductivity masses, averaged over each edge's carriers at 300 K", "program": "The DFT code and BoltzTraP2 26.3.1", "known_error": "Without spin–orbit coupling, masses in compounds of Tl, Pb, Bi, Po or At can be far off, and in our tests on two lead chalcogenides were about four times the measured ones or more."}, "notes": ["By the lengths of its bonds it only just counts as layered, so the mass within its layers needn't be that of separate sheets.", "A carrier's mass is the harmonic mean over directions.", "The distance to the next band is the least at one k-point, among the states within 0.1 eV of the edge.", "Spin–orbit coupling on its heavy atoms can change the masses markedly.", "Coordinates of k are in the reciprocal axes of the conventional cell.", "The remaining notes are on the crystal's structure and ground state.", "The gap in r²SCAN is typically 20 to 30% too narrow, by our tests.", "With spin–orbit coupling a gap in r²SCAN is usually too narrow, so it needn't be nearer the real one than the gap without."], "values": {"electron_mass_mₑ": 0.54, "electron_masses_by_direction_mₑ": {"along b": 0.41, "at 13° from [101]": 0.46, "at 8° from [10−1]": 1.1}, "electron_mass_within_layers_mₑ": 0.44, "electron_density_of_states_mass_mₑ": 0.57, "effective_density_of_conduction_states_at_300_K_per_cm3": 1.1e+19, "conduction_bottom_at": "zone-boundary point k = (0.5, 0, 0)", "distance_to_the_next_conduction_band_eV": 0.55, "hole_mass_mₑ": 1.8, "hole_masses_by_direction_mₑ": {"at 4° from [10−1]": 1.1, "at 25° from the normal to the bc plane": 1.8, "along b": 6.8}, "hole_mass_within_layers_mₑ": 2.5, "hole_density_of_states_mass_mₑ": 2.8, "effective_density_of_valence_states_at_300_K_per_cm3": 1.2e+20, "valence_top_at": "zone-boundary point k = (0.5, 0, 0)", "distance_to_the_next_valence_band_eV": 0.26}, "structure": {"cell": {"a": 4.568, "b": 5.537, "c": 6.593, "beta": 106.62}, "sites": [["Pb", "2e", 0.1304, 0.25, 0.3019], ["Se", "2e", 0.4096, 0.25, 0.8393], ["O", "2e", 0.7917, 0.25, 0.8798], ["O", "4f", 0.2941, 0.0148, 0.6657]], "relaxed_in": "r²SCAN", "starting_structure": "a measured one from the Crystallography Open Database"}, "ground_state": {"method": "r²SCAN", "program": "dft", "energy_above_hull_meV_per_atom": 0, "magnetic_order": "none"}, "run_times": {"this_property": ["r²SCAN single point with band energies, 2 runs (10 atoms, 60 k-points): 6 s (bands at 1 k-point) and 13 s (bands at 105 k-points) on 4 vCPUs (AMD EPYC).", "r²SCAN single point with band energies, 4 runs (10 atoms, 60 k-points): from 8 s to 10 s (both of those: bands at 320 k-points) on 16 vCPUs (AMD EPYC), summing to 38 s.", "BoltzTraP2, band interpolation and Boltzmann transport (10 atoms, 4 bands, 610 irreducible k-points): 8 s on 4 vCPUs (AMD EPYC).", "Together these used 12 vCPU-minutes."]}}